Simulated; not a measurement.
{"formula": "Sr8La", "space_group": "I4/mmm", "property": "a calculation that gave no result", "of": {"calculation": "magnetocrystalline anisotropy", "settings": {"functional": "r2SCAN", "self-consistent": false}}, "method": {"name": "magnetocrystalline anisotropy, for the crystal as relaxed in r²SCAN", "program": "dft"}, "notes": ["The remaining notes are on the crystal's structure and ground state.", "r²SCAN can give a metal moments that are too large, or that the real one lacks, and can choose the wrong order."], "structure": {"cell": {"a": 12.559, "c": 6.208}, "sites": [["Sr", "8h", 0.3388, 0.3388, 0], ["Sr", "8i", 0.3272, 0, 0], ["La", "2a", 0, 0, 0]], "relaxed_in": "r²SCAN", "starting_structure": "a calculated one from the Alexandria database"}, "ground_state": {"method": "r²SCAN", "program": "dft", "energy_above_hull_meV_per_atom": 52, "magnetic_order": "ferromagnetic"}, "notes_on_the_results": {"notes": ["The anisotropy is not settled, since the spins' response to spin–orbit coupling could not be solved."]}, "run_times": {"this_calculation": ["r²SCAN single point with force-theorem magnetic anisotropy, stopped by an error (9 atoms, 81 k-points, spin-polarised): 77 s on 16 vCPUs (Intel Xeon)."]}}